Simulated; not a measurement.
{"formula": "SrGe2O3S2", "space_group": "P2_1/c", "property": "elastic stiffness", "method": {"name": "r²SCAN, from the stresses under strains of about 1% with the atoms relaxed, at 0 K", "program": "dft", "known_error": "In our tests of r²SCAN on semiconductors and insulators without moments, the bulk modulus was typically 6% from the measured one (167 crystals), and the shear modulus 4%, mostly too high (57)."}, "notes": ["The constants are the independent ones, in Voigt's notation, with x along a and y in the plane of a and b.", "The first three moduli are a polycrystal's, as Hill's means of Reuss's and Voigt's bounds, and they give the sound speeds and the Debye temperature. The hydrostatic bulk modulus is a single crystal's, in the limit of zero pressure. The minimum conductivity is Cahill's estimate of what vibrations alone would carry in the same solid fully disordered, at high temperature, and isn't the crystal's.", "An elastically stable crystal can still have unstable vibrations.", "The remaining notes are on the crystal's structure and ground state.", "The gap in r²SCAN is typically 20 to 30% too narrow, by our tests."], "values": {"bulk_modulus_GPa": 43.2, "shear_modulus_GPa": 21.5, "young_modulus_GPa": 55.3, "poisson_ratio": 0.29, "elastically_stable": true, "elastic_constants_GPa": {"C11": 65.5, "C12": 28.7, "C13": 25.4, "C22": 69.1, "C23": 43.5, "C33": 75.0, "C44": 35.6, "C55": 19.6, "C66": 21.8, "C15": 8.4, "C25": 3.5, "C35": 9.2, "C46": 0.5}, "density_g_per_cm3": 3.85, "hydrostatic_bulk_modulus_GPa": 41.3, "bulk_modulus_bounds_GPa": [41.3, 45.0], "shear_modulus_bounds_GPa": [20.1, 22.9], "universal_anisotropy_index": 0.76, "bulk_over_shear_modulus": 2.01, "young_moduli_along_x_y_z_GPa": [50.6, 39.9, 44.6], "linear_compressibilities_along_x_y_z_per_TPa": [11.1, 5.65, 7.43], "longitudinal_sound_speed_km_per_s": 4.32, "transverse_sound_speed_km_per_s": 2.36, "mean_sound_speed_km_per_s": 2.64, "debye_temperature_K": 296, "minimum_lattice_thermal_conductivity_W_per_m_K": 0.72}, "measured": ["Measured on SrGe2O3S2 (monoclinic): density 3.882 g/cm³ (calculated from X-ray cell)."], "structure": {"cell": {"a": 7.374, "b": 9.16, "c": 8.848, "beta": 95.02}, "sites": [["Sr", "4e", 0.1666, 0.0914, 0.2757], ["Ge", "4e", 0.3995, 0.7067, 0.4557], ["Ge", "4e", 0.4084, 0.078, 0.749], ["O", "4e", 0.4084, 0.6193, 0.8651], ["O", "4e", 0.4172, 0.2109, 0.8976], ["O", "4e", 0.4972, 0.0858, 0.1729], ["S", "4e", 0.1407, 0.643, 0.516], ["S", "4e", 0.1484, 0.0986, 0.6294]], "relaxed_in": "r²SCAN", "starting_structure": "a calculated one from the Open Quantum Materials Database"}, "ground_state": {"method": "r²SCAN", "program": "dft", "energy_above_hull_meV_per_atom": 0, "magnetic_order": "none"}, "run_times": {"this_property": ["r²SCAN relaxation in a fixed cell for the elastic constants, 9 runs (32 atoms, 36 k-points): from 19 s (3 steps) to 47 s (6 steps) on 16 vCPUs (AMD EPYC), summing to 5.3 min."]}}